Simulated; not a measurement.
{"formula": "SrMnZrN3", "space_group": "P2_1/m", "property": "orbital make-up of the electronic states", "method": {"name": "r²SCAN, with Löwdin's projections of the states", "program": "our DFT code", "known_error": "In our tests on 61 crystals, our DFT code and VASP agreed within 0.05 eV on a centre and 1 point on a share nine times in ten, but another choice of orbitals often changes a share by 10 to 60% of itself, and typically moves a centre by 0.1 eV, or by 0.3 for an early metal's d and 0.7 for a metal's p."}, "notes": ["Our DFT code projects the states on free atoms' orbitals, made orthogonal by Löwdin's method, and our own script averages over energy, so counts and shares are approximate.", "A shell's centre is the mean energy of the middle 80% of its filled states, over all its element's atoms, and its marks are the means around their 10% and 90% points. Its count includes its share of the bonds, so a formally empty shell has one too.", "What a shell has below the lowest energy that is counted, as in the 2s bands of N, O and F, is left out, so its count can be short.", "Energies are from the valence-band top, and states are counted down to −12 eV. A shell may have gaps between its marks, so its centre is a mean and needn't be a level. Weight in a distant band can pull a mark far out, and the centre too.", "The shares of the highest filled and the lowest empty state are means over any states that are degenerate with them. Those within 0.3 eV can differ, since a flatter band nearby can outweigh that state.", "The rest of the states lies in shells that aren't named, such as most elements' outer s, or in no orbital, as between the atoms. Most metals' empty p shells aren't projected on, so their neighbours' counts and shares take in part of that weight.", "The empty d shell of Sr is projected on for the shares, and not for the counts.", "The d shell of Sr is wide enough to take in part of the neighbours' states, so its weight in the filled states can be too high.", "The remaining notes are on the crystal's structure and ground state.", "r²SCAN can choose the wrong magnetic order, or give one to a crystal that really has none."], "caution": "The crystal's structure or ground state is in some doubt; see the notes after the results.", "values": {"filled_shells": {"Mn 3d": {"electrons_per_atom": 5.3, "centre_eV": -3.41, "lower_mark_eV": -6.0, "upper_mark_eV": -0.8}, "Zr 4d": {"electrons_per_atom": 2.1, "centre_eV": -3.7, "lower_mark_eV": -5.1, "upper_mark_eV": -2.0}, "N 2p": {"electrons_per_atom": 4.3, "centre_eV": -3.65, "lower_mark_eV": -5.7, "upper_mark_eV": -1.6}}, "shares_within_0.3_eV_of_the_valence_band_top_percent": {"Mn 3d": 50, "N 2p": 37, "Zr 4d": 7, "Sr 4d": 2, "the rest": 3}, "shares_within_0.3_eV_of_the_conduction_band_bottom_percent": {"Mn 3d": 40, "N 2p": 30, "Sr 4d": 11, "Zr 4d": 11, "the rest": 7}, "shares_of_the_highest_filled_state_percent": {"Mn 3d": 47, "N 2p": 45, "Zr 4d": 3, "Sr 4d": 2, "the rest": 3}, "shares_of_the_lowest_empty_state_percent": {"Mn 3d": 33, "N 2p": 32, "Zr 4d": 14, "Sr 4d": 11, "the rest": 10}}, "structure": {"cell": {"a": 7.063, "b": 3.457, "c": 7.799, "beta": 103.68}, "sites": [["Sr", "2e", 0.1831, 0.25, 0.1943], ["Mn", "2e", 0.0874, 0.25, 0.6041], ["Zr", "2e", 0.6532, 0.25, 0.1405], ["N", "2e", 0.1306, 0.25, 0.8536], ["N", "2e", 0.5574, 0.25, 0.8638], ["N", "2e", 0.8343, 0.25, 0.4409]], "relaxed_in": "r²SCAN", "starting_structure": "a calculated one from the Alexandria database"}, "ground_state": {"method": "r²SCAN", "program": "our DFT code", "energy_above_hull_meV_per_atom": 86, "magnetic_order": "antiferromagnetic"}, "notes_on_the_results": {"notes": ["The remaining notes are on the crystal's structure and ground state.", "Calculated moments can open a gap as narrow as this crystal's in one that is really a metal, as r²SCAN's do in TaSe₂, though a real gap may also be wider."]}, "run_times": {"this_property": ["Our DFT code, r²SCAN single point with density of states, 2 runs (12 atoms, 180 k-points, 1,024-point k-mesh for the density of states, spin-polarised): 1.8 to 2.1 min each on 16 vCPUs (AMD EPYC).", "Of these, the runs added for the analysis of the shells (methods run: r²SCAN) used 29 vCPU-minutes.", "Of these, the runs added for the analysis of the band edges (methods run: r²SCAN) used 34 vCPU-minutes.", "A calculation may also rest on runs that weren't added for it."]}}